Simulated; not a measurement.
{"formula": "BaYSi4N7", "space_group": "P6_3mc", "property": "electronic permittivity and Born charges", "method": {"name": "HSE06 perturbation theory, with the ions held, on the structure from r²SCAN", "program": "dft", "known_error": "In our tests of HSE06 on 19 crystals without moments, the electronic permittivity was typically 2% from the measured one, and at worst 35% too low."}, "notes": ["The indices and the reflectance, at normal incidence, hold well below the gap and above the vibrations, and the polarisability is by Clausius and Mossotti's relation. A single permittivity is a mean over directions, and the single index and the reflectance follow from the mean electronic permittivity. The principal indices are listed lowest first, and the birefringence is their spread.", "Tensors have x along a and y in the plane of a and b, and a Born tensor is that of the atom at its site's listed position, with a row for each direction of the field. An element's sites are numbered in the structure's order.", "The structure's stability wasn't tested in HSE06.", "The remaining notes are on the crystal's structure and ground state.", "The gap in r²SCAN is typically 20 to 30% too narrow, by our tests."], "structure": {"cell": {"a": 6.058, "c": 9.87}, "sites": [["Ba", "2b", "1/3", "2/3", 0], ["Y", "2b", "1/3", "2/3", 0.3733], ["Si", "2a", 0, 0, 0.4516], ["Si", "6c", 0.1742, 0.8258, 0.6832], ["N", "2a", 0, 0, 0.2605], ["N", "6c", 0.1524, 0.8476, 0.5113], ["N", "6c", 0.4874, 0.5126, 0.7355]], "relaxed_in": "r²SCAN", "starting_structure": "a calculated one from the Materials Project"}, "values": {"electronic_permittivity": 4.71, "refractive_index": 2.17, "principal_refractive_indices": [2.17, 2.172, 2.172], "birefringence": 0.001, "reflectance_below_the_gap": 0.136, "electronic_polarisability_Å3_per_formula_unit": 20.7, "electronic_permittivity_tensor": [[4.72, 0, 0], [0, 4.72, 0], [0, 0, 4.71]], "born_charges_e": [{"site": "Ba", "mean": 2.68, "tensor": [[2.69, 0, 0], [0, 2.69, 0], [0, 0, 2.66]]}, {"site": "Y", "mean": 3.99, "tensor": [[3.91, 0, 0], [0, 3.91, 0], [0, 0, 4.14]]}, {"site": "Si1", "mean": 3.29, "tensor": [[3.17, 0, 0], [0, 3.17, 0], [0, 0, 3.52]]}, {"site": "Si2", "mean": 3.18, "tensor": [[3.35, -0.14, 0.25], [-0.14, 3.19, -0.14], [0.26, -0.15, 3.01]]}, {"site": "N1", "mean": -2.63, "tensor": [[-2.5, 0, 0], [0, -2.5, 0], [0, 0, -2.89]]}, {"site": "N2", "mean": -2.83, "tensor": [[-2.93, 0.41, -0.19], [0.41, -2.45, 0.11], [-0.05, 0.03, -3.11]]}, {"site": "N3", "mean": -2.8, "tensor": [[-2.91, -0.17, -0.32], [-0.17, -3.1, 0.19], [-0.31, 0.18, -2.38]]}]}, "ground_state": {"method": "r²SCAN", "program": "dft", "energy_above_hull_meV_per_atom": 0, "magnetic_order": "none"}, "run_times": {"this_property": ["HSE06 single point (26 atoms, 18 k-points): 18 s on 16 vCPUs (AMD EPYC).", "HSE06 DFPT permittivity and Born charges with their ground state (26 atoms, 18 k-points, further k-points of its own for the field's response): 89 s on 16 vCPUs (AMD EPYC).", "Together these used 29 vCPU-minutes."]}}